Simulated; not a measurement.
{"formula": "MgFeGe", "space_group": "Pnma", "property": "orbital make-up of the electronic states", "method": {"name": "r²SCAN, with Löwdin's projections of the states", "program": "our DFT code", "known_error": "In our tests on 61 crystals, our DFT code and VASP agreed within 0.05 eV on a centre and 1 point on a share nine times in ten, but another choice of orbitals often changes a share by 10 to 60% of itself, and typically moves a centre by 0.1 eV, or by 0.3 for an early metal's d and 0.7 for a metal's p."}, "notes": ["Our DFT code projects the states on free atoms' orbitals, made orthogonal by Löwdin's method, and our own script averages over energy, so counts and shares are approximate.", "A shell's centre is the mean energy of the middle 80% of its filled states, over all its element's atoms, and its marks are the means around their 10% and 90% points. Its count includes its share of the bonds, so a formally empty shell has one too.", "Energies are from the Fermi level, and states are counted down to −12 eV, or −17 for Ge 4s and Ge 4p. A shell may have gaps between its marks, so its centre is a mean and needn't be a level. Weight in a distant band can pull a mark far out, and the centre too.", "Densities of states are of both spins, and are converged to about 5%, except beside narrow peaks and in dips. Those at the Fermi level are averaged over about 0.1 eV, so beside a steep edge they take in its tail.", "The rest of the states lies in shells that aren't named, such as most elements' outer s, or in no orbital, as between the atoms. Most metals' empty p shells aren't projected on, so their neighbours' counts and shares take in part of that weight.", "The remaining notes are on the crystal's structure and ground state.", "r²SCAN puts the magnetic metals Cr, Fe and Co too low in energy beside many of their compounds, so one that has been made can seem unstable, most of all where that element is among its competing phases.", "r²SCAN can give a metal moments that are too large, or that the real one lacks, and can choose the wrong order."], "caution": "The crystal's structure or ground state is in some doubt; see the notes after the results.", "structure": {"cell": {"a": 6.74, "b": 3.963, "c": 7.305}, "sites": [["Mg", "4c", 0.0183, 0.25, 0.1756], ["Fe", "4c", 0.1244, 0.25, 0.5495], ["Ge", "4c", 0.2698, 0.25, 0.8712]], "relaxed_in": "r²SCAN", "starting_structure": "a guess, made by putting other elements into another crystal's structure, and relaxing or resizing it with learned potentials"}, "values": {"filled_shells": {"Fe 3d": {"electrons_per_atom": 6.8, "centre_eV": -2.85, "lower_mark_eV": -4.5, "upper_mark_eV": -0.8}, "Ge 4s": {"electrons_per_atom": 1.6, "centre_eV": -9.16, "lower_mark_eV": -10.5, "upper_mark_eV": -4.4}, "Ge 4p": {"electrons_per_atom": 3.9, "centre_eV": -3.24, "lower_mark_eV": -5.5, "upper_mark_eV": -1.0}}, "states_at_the_fermi_level_per_eV_per_atom": 0.29, "mean_states_per_eV_per_atom_in_ranges_from_the_fermi_level": {"−1.5 to 0 eV": 0.56, "−0.3 to 0 eV": 0.47, "0 to 0.3 eV": 0.28, "0 to 1.5 eV": 0.62}, "shares_at_the_fermi_level_percent": {"Fe 3d": 56, "Ge 4p": 25, "Ge 4s": 2, "the rest": 17}, "states_at_the_fermi_level_per_eV_per_atom_of_its_element": {"Fe 3d": 0.5, "Ge 4s": 0.015, "Ge 4p": 0.22}}, "ground_state": {"method": "r²SCAN", "program": "our DFT code", "energy_above_hull_meV_per_atom": 104, "magnetic_order": "antiferromagnetic"}, "notes_on_the_results": {"notes": ["Within 1.5 eV of the Fermi level the density of states, per eV and atom and averaged over about 0.1 eV, is highest (1.04) at +1.00 eV. Within 1.5 eV of the Fermi level it is lowest (0.23) at +0.10 eV.", "The remaining notes are on the crystal's structure and ground state.", "Another structure of this formula, one built by analogy with a form of MgCoGe, in space group P4/nmm, lies 61 meV per atom below the crystal.", "In its magnetic order, a distortion strains the crystal by up to 2.7% and shifts atoms by up to 0.09 Å, which is averaged out in the structure that is given."]}, "run_times": {"this_property": ["Our DFT code, r²SCAN single point with density of states (24 atoms, 150 k-points, 810-point k-mesh for the density of states, spin-polarised): 3.9 min on 16 vCPUs (Intel Xeon)."]}}